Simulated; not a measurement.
{"formula": "EuZn2P2", "space_group": "P-3m1", "property": "relaxed structure and formation energy", "method": {"name": "r²SCAN", "program": "dft", "known_error": "On compounds other than oxides and halides in our tests, it missed measured formation enthalpies by 0.06 eV per atom and volumes by 1.6% on average. Its competing phases and elements may have used one too. Put on one zero, their energies agreed within 0.13 meV per atom in nine of ten, but about one magnetic run in fifty ended in another state."}, "notes": ["A learned potential took the relaxation's first steps, and DFT finished it. No distortion of lower symmetry was looked for, except any that an order of spins or orbitals brings, so the crystal may be unstable against one.", "The hull is built from a list of measured and predicted phases of these elements, in the same method. Most of those were relaxed by a learned potential and then loosely by DFT, which in a few left the potential's cell as it was.", "The states at the Fermi level are averaged over about 0.1 eV.", "r²SCAN can make the volume of a compound of divalent Eu 5% too small.", "r²SCAN can choose the wrong magnetic order in a metal."], "caution": "Some of these results are doubtful; see the notes after them.", "values": {"formation_energy_eV_per_atom": -0.863, "energy_above_hull_meV_per_atom": 0, "cohesive_energy_eV_per_atom": 3.24, "band_gap_eV": 0.0, "states_at_fermi_level_per_eV_per_atom": 0.13, "unenhanced_sommerfeld_coefficient_mJ_per_K2_per_mol_of_atoms": 0.32, "density_g_per_cm3": 5.82, "volume_Å3_per_atom": 19.67, "magnetic_order": "ferromagnetic", "kind_of_order_is_decided_in_this_method": false, "net_moment_μB_per_formula_unit": 7.0, "dimensions_of_bonding": 3, "is_polar": false, "nearest_neighbours_Å": {"Zn–P": 2.44, "Eu–P": 2.99}, "neighbours": {"Eu": "6 P at 2.99 Å and 6 Zn at 3.45 Å [EuP₆ octahedron, angles 86 to 94°]", "Zn": "4 P (3 at 2.44 and 1 at 2.51 Å), 3 Zn at 2.98 Å and 3 Eu at 3.45 Å [ZnP₄ tetrahedron, angles 106 to 113°]", "P": "4 Zn (3 at 2.44 and 1 at 2.51 Å) and 3 Eu at 2.99 Å"}, "lowest_mixture_of_other_formulas": [{"formula": "Eu2Zn2P3", "space_group": "C2/m", "share_of_atoms": 0.688, "formation_energy_eV_per_atom": -1.003, "structure_is_from": "the Materials Project"}, {"formula": "Zn3P2", "space_group": "P4_2/nmc", "share_of_atoms": 0.263, "formation_energy_eV_per_atom": -0.277, "structure_is_from": "the Materials Project"}, {"formula": "Eu4Zn51", "space_group": "R-3", "share_of_atoms": 0.049, "formation_energy_eV_per_atom": -0.227, "structure_is_from": "the Materials Project"}], "energy_above_that_mixture_meV_per_atom": -90}, "measured": ["The measured magnetic order is antiferromagnetic, in an A-type pattern, at 2 K, by magnetisation measurements, on a single crystal (Berry et al., arXiv:2203.12739, 2022).", "The measured Néel temperature is 23.5 K, by magnetic susceptibility, on a single crystal (Singh et al., arXiv:2307.11924, 2023).", "The measured Weiss temperature is 27.9 K, along c, from the magnetic susceptibility, on a single crystal (Dutra et al., arXiv:2506.07681, 2025).", "The measured Weiss temperature is 28.1 K, in the basal plane, from the magnetic susceptibility, on a single crystal (Dutra et al., arXiv:2506.07681, 2025).", "The measured valence of the f ion is 2.00, at 10 K and 300 K, by Mössbauer spectroscopy, on crushed single crystals (Dutra et al., arXiv:2506.07681, 2025).", "The measured effective moment of the f ion is 8.19 μB, in the basal plane, fitted from 30 to 300 K, from a Curie–Weiss fit, on a single crystal (Singh et al., arXiv:2307.11924, 2023).", "The measured linear thermal expansion is 11.7 × 10⁻⁶/K, from about 130 to 300 K, by x-ray diffraction, on a powder (Rybicki et al., arXiv:2503.24227, 2025).", "The measured linear thermal expansion is 14.8 × 10⁻⁶/K, along c, from about 130 to 300 K, by x-ray diffraction, on a powder (Rybicki et al., arXiv:2503.24227, 2025).", "The measured linear thermal expansion is 10.1 × 10⁻⁶/K, in the basal plane, from about 130 to 300 K, by x-ray diffraction, on a powder (Rybicki et al., arXiv:2503.24227, 2025).", "The measured hyperfine field of its Eu atoms is 29.99 T, at 4.2 K, by Mössbauer spectroscopy (Rybicki et al., arXiv:2503.24227, 2025).", "A real order can be non-collinear, or repeat over a longer distance than any of the few arrangements that are calculated.", "Measured: saturation moment per atom 1.4 μB (trigonal anti-La2O3 (CaAl2Si2) type, single crystal, in a saturating field, magnetisation versus field).", "Measured: saturation moment per atom 1.36 μB (trigonal CaAl2Si2-type, single crystal, 2 K, SQUID magnetisation isotherm)."], "structure": {"cell": {"a": 4.059, "c": 6.89}, "sites": [["Eu", "1a", 0, 0, 0], ["Zn", "2d", "1/3", "2/3", 0.3666], ["P", "2d", "1/3", "2/3", 0.7306]], "relaxed_in": "r²SCAN", "before_relaxation": {"source": "a calculated one from the Materials Project", "space_group": "P-3m1", "cell": {"a": 4.064, "c": 6.911}, "sites": [["Eu", "1a", 0, 0, 0], ["Zn", "2d", "1/3", "2/3", 0.3659], ["P", "2d", "1/3", "2/3", 0.7298]]}}, "notes_on_the_results": {"notes": ["The formation energy is relative to distorted bcc Eu (antiferromagnetic in r²SCAN), hcp Zn and black P (measured enthalpies start from red P or else from white P, which lies higher).", "Learned potentials relaxed some other structures of this formula and put them higher, and DFT didn't calculate them. The nearest is in space group I4/mmm, and is estimated to lie about 140 meV per atom higher.", "The relaxed crystal is itself among the listed phases, one from the Materials Project, and the Materials Project or the COD lists a sample in its space group.", "The magnetic order is undecided, since the lowest states are too close to rank with confidence.", "It has no gap, as the valence and conduction bands overlap, by at least 0.30 eV. r²SCAN puts europium's filled 4f states too high, which often closes a gap, and then makes its magnetic order unreliable. In that functional the crystal's electrons nearly fill whole bands, so the real one may well be a semiconductor."]}, "run_times": {"relaxation_and_ground_state": ["r²SCAN single point, 5 runs (spin-polarised): from 8 s (5 atoms, 144 k-points) to 20 s (5 atoms, 1,176 k-points) on 4 vCPUs (AMD EPYC), summing to 70 s.", "r²SCAN single point, 6 runs (spin-polarised): from 8 s (10 atoms, 288 k-points, light settings) to 17 s (20 atoms, 144 k-points, light settings) on 16 vCPUs (AMD EPYC), summing to 73 s.", "r²SCAN relaxation (5 atoms, 450 k-points, spin-polarised, 5 steps): 9 s on 16 vCPUs (AMD EPYC).", "r²SCAN single point with band energies, 2 runs (5 atoms, 1,176 k-points, spin-polarised): 12 s (bands at 274 k-points) and 18 s (bands at 915 k-points) on 16 vCPUs (AMD EPYC).", "r²SCAN single point with band energies, 2 runs (5 atoms, 1,176 k-points, spin-polarised): 19 s (bands at 26 k-points) and 19 s (bands at 1 k-point) on 4 vCPUs (AMD EPYC).", "Together these used 37 vCPU-minutes."]}}